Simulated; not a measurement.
{"material": "amorphous SiO₂/largely crystalline HfO₂ with an oxide layer of 75% Gd and 25% Ca", "family": "dipole layers between amorphous silica and largely crystalline hafnia", "design": {"dopant": "Gd", "codopant": "Ca", "share": 25}, "added_cations_1e14_per_cm2": {"Ca": 1.81, "Gd": 5.44}, "method": "Learned potentials made this structure. NEP89 quenched the two films, and PET-MAD relaxed them, and then, with every mass set to 25 u, melted the middle of the stack at 5000 K, held it at 3200 K for 4.5 ps, cooled it to 1400 K in 9 ps and then to 100 K, and relaxed it. r²SCAN in VASP at 420 eV (PAW, Γ point, dipole correction) then relaxed it for up to 12 steps, towards 0.12 eV/Å. Atoms tagged 0 stayed where the potentials put them, and those tagged 2 moved as one body. A threshold shift is the vacuum step of a blank, which is the same stack with a layer of HfO₂, less this stack's. The learned potential is poor for open 4f shells, so it melted Y in place of Gd, and only the DFT relaxation tells the two apart. There Gd is trivalent, with its 4f electrons held in the core, so their levels are left out of the gap. Our DFT code has no PAW file of Eu, Gd or Yb with 4f in the core, so VASP calculated these cells. The undoped ones are our DFT code's.", "check_against_measurements": "This method missed its check: for six elements, differences between mean shifts were 0.32 V off, where 0.25 was allowed and predicting no change gives 0.44. That supports a large change's direction, and not its size. The other quantities are unchecked. No measured shift was compared for Ca. Measured with Gd alone, in other stacks: about −0.35 V from a cap of unknown dose, though +0.11 V without the gate's silicon overlayer (Caraveo-Frescas et al., Applied Physics Letters, 2012).", "limits": "There is no silicon channel, gate metal or fixed charge, and the layer was put at the interface by hand. The potentials have no explicit long-range electrostatics. PET-MAD's energies favour large dipoles more than r²SCAN's do, so it probably exaggerates differences between layers. The slab's free faces can set its gap. The melt's height is fixed by an assumed volume for each oxide, which the added thickness mostly repeats.", "note": "This is one small glass. Its step scatters from glass to glass by 0.6 to 1.2 V, depending on the layer, so only the mean of many is a prediction. A state's shares are of its weight inside VASP's PAW spheres, and another division would give other shares.", "zero_of_the_shifts": "The blank only adds HfO₂ to HfO₂, which should shift nothing, yet its vacuum step lies 0.26 ± 0.05 V from that of the stack with no layer, for an unknown cause. So the zero of these shifts is unsure by about that much, and those from the blank were mostly more negative than the measured ones.", "threshold_shift_of_all_cells_V": {"mean": -0.67, "standard_error": 0.079, "cells": 127, "mean_from_the_stack_with_no_layer": -0.409}, "r2SCAN": {"vacuum_step_hafnia_less_silica_eV": -0.812, "slab_gap_eV": 4.216, "highest_filled_state_shares": {"O": 0.97, "Si": 0.01, "Hf": 0.0, "Gd": 0.01, "Ca": 0.02}, "lowest_empty_state_shares": {"O": 0.15, "Si": 0.0, "Hf": 0.83, "Gd": 0.02, "Ca": 0.0}, "threshold_shift_V": -1.083, "largest_force_left_eV_per_angstrom": 0.883, "dopants": {"Ca": {"effective_coordination_number": 4.97, "oxygen_bond_angstrom": 2.309, "share_of_its_oxygens_on_Si": 0.75, "share_of_its_oxygens_on_Hf": 0.33}, "Gd": {"effective_coordination_number": 6.07, "oxygen_bond_angstrom": 2.317, "share_of_its_oxygens_on_Si": 0.47, "share_of_its_oxygens_on_Hf": 0.63}}, "Si_O_Si_bridges": 41, "oxygens_on_one_Si": 14, "O_O_bonds": 0}, "structure_from_the_learned_potentials": {"cell_angstrom": [10.5, 10.5, 29.0], "elements": "O O O O Si Si O Si Si Si Si O O Si O O O O Si O O O Si O O O Si Si O Si Si Si Si O O O O Si O O O Si O Si O O O O Si O O O O O O Si Si O Si O O O O O Si O O O O Si O O Hf O O O O O O O O O O O O O O Hf O Hf O Hf O O Hf O O O O O Hf Hf O Hf O O O O O Hf O Hf Hf Hf O Hf O Hf O Hf O O O O O O Hf Hf Hf O Hf O O O Hf Hf Hf O O O O Hf Hf O O Gd Ca O O Gd Gd Gd O Gd O O Ca O O O O Gd O", "tags": "1110011010111111010010010010010001010111011110111000001101001110101001011121111211222112221122121211212122222221122212121212111222121121211211121111111111111111111", "positions_angstrom": [[2.14, 3.444, 10.855], [9.084, 9.645, 16.49], [0.696, 6.294, 13.484], [1.158, 9.436, 7.313], [10.282, 9.322, 8.119], [7.708, 4.754, 11.519], [7.107, 4.036, 12.819], [3.871, 9.848, 6.627], [2.822, 2.168, 11.635], [7.702, 5.45, 6.579], [3.789, 0.221, 9.572], [3.145, 8.491, 12.476], [6.087, 5.121, 14.975], [9.24, 8.687, 15.146], [4.222, 0.501, 13.978], [2.064, 2.087, 13.13], [6.388, 6.367, 6.38], [0.65, 10.168, 12.143], [8.786, 3.986, 8.972], [4.925, 8.612, 6.457], [10.343, 4.272, 9.402], [4.45, 1.598, 8.949], [5.206, 7.167, 7.14], [4.332, 6.954, 10.935], [5.641, 7.363, 8.705], [8.546, 9.056, 5.539], [4.554, 8.526, 11.665], [4.771, 2.083, 7.436], [7.656, 3.997, 5.844], [1.323, 4.574, 9.989], [1.164, 9.407, 5.701], [3.706, 4.853, 8.036], [9.131, 0.048, 5.942], [4.816, 4.939, 9.242], [3.899, 6.18, 7.1], [9.01, 1.059, 13.904], [9.299, 10.493, 7.572], [2.082, 3.135, 14.444], [3.157, 1.028, 18.093], [2.196, 6.159, 16.311], [9.624, 7.906, 7.659], [10.084, 9.441, 11.287], [4.622, 9.703, 10.522], [8.086, 0.068, 13.045], [5.853, 8.357, 12.526], [0.422, 7.996, 5.293], [2.689, 0.896, 10.614], [6.711, 5.869, 10.866], [5.445, 6.281, 9.93], [3.931, 3.467, 7.204], [6.352, 2.299, 7.303], [4.395, 0.877, 6.392], [0.125, 0.099, 5.236], [2.744, 9.601, 5.443], [9.961, 7.829, 11.634], [6.832, 3.81, 14.424], [9.46, 7.758, 6.023], [8.599, 10.08, 11.588], [7.792, 2.586, 6.65], [8.871, 6.288, 5.803], [8.005, 3.671, 10.345], [2.886, 2.621, 15.81], [1.151, 5.816, 11.065], [8.246, 1.367, 5.66], [5.25, 1.487, 13.242], [8.867, 2.793, 7.861], [4.421, 2.277, 12.041], [2.251, 5.004, 8.734], [7.91, 5.144, 8.184], [10.412, 6.374, 12.058], [3.472, 9.816, 8.215], [10.42, 9.457, 9.689], [1.822, 2.57, 18.18], [0.253, 6.112, 19.806], [1.365, 9.558, 23.761], [2.636, 9.61, 16.1], [0.463, 4.423, 17.823], [8.294, 2.588, 20.135], [4.12, 6.927, 14.683], [6.608, 6.06, 23.764], [2.898, 7.871, 18.192], [3.007, 6.018, 20.065], [1.68, 7.807, 21.945], [9.423, 9.563, 23.712], [9.42, 6.067, 23.719], [0.655, 1.097, 17.113], [0.173, 9.65, 19.053], [5.46, 0.81, 23.333], [4.21, 4.317, 21.751], [8.052, 6.063, 22.242], [5.789, 1.114, 17.783], [4.263, 7.87, 19.689], [4.21, 0.81, 21.746], [6.936, 4.312, 21.949], [6.856, 5.948, 18.406], [6.935, 0.811, 21.948], [3.17, 9.588, 20.203], [4.166, 6.07, 23.71], [8.269, 6.03, 20.08], [2.966, 4.43, 14.017], [5.464, 4.311, 23.336], [4.4, 0.702, 19.616], [6.934, 7.812, 21.951], [1.738, 6.099, 18.375], [1.683, 0.81, 21.944], [9.462, 0.811, 21.758], [9.422, 2.561, 23.713], [6.609, 9.562, 23.764], [1.681, 4.314, 21.939], [2.798, 9.559, 22.228], [4.167, 9.562, 23.701], [9.586, 0.788, 19.611], [0.783, 9.498, 17.05], [0.218, 0.809, 23.339], [9.461, 4.314, 21.759], [5.46, 7.811, 23.337], [0.358, 8.917, 15.027], [0.218, 4.31, 23.34], [7.919, 7.658, 18.157], [0.215, 7.808, 23.343], [0.225, 7.49, 17.663], [1.364, 6.056, 23.763], [8.334, 9.619, 20.037], [1.365, 2.563, 23.756], [5.206, 6.734, 17.321], [3.033, 4.321, 18.076], [4.355, 4.256, 19.658], [2.801, 6.061, 22.231], [8.05, 9.562, 22.24], [4.167, 2.562, 23.7], [9.675, 4.348, 19.578], [6.609, 2.561, 23.76], [8.416, 1.216, 17.966], [2.971, 2.631, 20.045], [8.052, 2.561, 22.239], [9.494, 7.797, 19.467], [2.799, 2.563, 22.226], [5.532, 6.07, 19.868], [5.541, 2.512, 19.958], [9.463, 7.808, 21.758], [0.304, 2.477, 19.54], [3.895, 7.975, 16.343], [6.966, 2.633, 18.538], [4.21, 7.81, 21.748], [5.447, 9.261, 16.214], [7.109, 9.718, 17.757], [2.045, 10.037, 13.677], [6.613, 0.743, 12.801], [8.116, 9.199, 14.04], [4.143, 4.844, 16.007], [2.907, 6.357, 12.91], [9.513, 1.908, 15.725], [8.086, 3.462, 15.354], [0.114, 5.717, 15.609], [9.119, 5.411, 11.986], [8.191, 4.335, 18.175], [6.498, 7.418, 14.348], [5.698, 2.564, 14.457], [5.658, 4.155, 17.947], [8.873, 7.113, 15.281], [0.566, 3.482, 14.938], [4.261, 0.767, 16.152], [5.496, 9.413, 19.276]]}, "structure_after_r2SCAN": {"cell_angstrom": [10.5, 10.5, 29.0], "elements": "O O O O Si Si O Si Si Si Si O O Si O O O O Si O O O Si O O O Si Si O Si Si Si Si O O O O Si O O O Si O Si O O O O Si O O O O O O Si Si O Si O O O O O Si O O O O Si O O Hf O O O O O O O O O O O O O O Hf O Hf O Hf O O Hf O O O O O Hf Hf O Hf O O O O O Hf O Hf Hf Hf O Hf O Hf O Hf O O O O O O Hf Hf Hf O Hf O O O Hf Hf Hf O O O O Hf Hf O O Gd Ca O O Gd Gd Gd O Gd O O Ca O O O O Gd O", "tags": "1110011010111111010010010010010001010111011110111000001101001110101001011121111211222112221122121211212122222221122212121212111222121121211211121111111111111111111", "positions_angstrom": [[1.955, 3.54, 10.823], [8.937, 9.925, 16.125], [0.568, 6.539, 13.264], [1.158, 9.436, 7.313], [10.282, 9.322, 8.119], [7.662, 4.684, 11.543], [7.187, 3.916, 12.879], [3.871, 9.848, 6.627], [2.646, 2.24, 11.506], [7.702, 5.45, 6.579], [3.713, 0.268, 9.538], [3.076, 8.596, 12.354], [6.009, 5.196, 14.821], [9.151, 8.901, 14.86], [4.063, 0.547, 13.575], [1.863, 2.132, 12.98], [6.388, 6.367, 6.38], [0.304, 10.063, 12.19], [8.786, 3.986, 8.972], [4.925, 8.612, 6.457], [10.307, 4.337, 9.32], [4.45, 1.598, 8.949], [5.206, 7.167, 7.14], [4.28, 7.029, 10.863], [5.641, 7.363, 8.705], [8.546, 9.056, 5.539], [4.502, 8.613, 11.586], [4.771, 2.083, 7.436], [7.656, 3.997, 5.844], [1.242, 4.676, 9.922], [1.164, 9.407, 5.701], [3.706, 4.853, 8.036], [9.131, 0.048, 5.942], [4.801, 4.944, 9.248], [3.899, 6.18, 7.1], [8.857, 1.328, 13.535], [9.299, 10.493, 7.572], [1.782, 3.26, 14.224], [3.038, 1.248, 17.718], [2.065, 6.426, 15.981], [9.624, 7.906, 7.659], [9.83, 9.458, 11.15], [4.57, 9.822, 10.506], [7.961, 0.272, 12.733], [5.843, 8.463, 12.367], [0.422, 7.996, 5.293], [2.528, 0.945, 10.504], [6.601, 5.786, 10.951], [5.421, 6.289, 9.938], [3.931, 3.467, 7.204], [6.352, 2.299, 7.303], [4.395, 0.877, 6.392], [0.125, 0.099, 5.236], [2.744, 9.601, 5.443], [9.566, 7.843, 11.384], [6.594, 3.758, 14.406], [9.46, 7.758, 6.023], [8.4, 10.26, 11.246], [7.792, 2.586, 6.65], [8.871, 6.288, 5.803], [7.993, 3.648, 10.336], [2.569, 2.778, 15.601], [1.007, 5.984, 10.889], [8.246, 1.367, 5.66], [5.073, 1.596, 12.934], [8.867, 2.793, 7.861], [4.249, 2.45, 11.795], [2.251, 5.004, 8.734], [7.91, 5.144, 8.184], [10.238, 6.494, 11.878], [3.472, 9.816, 8.215], [10.478, 9.491, 9.666], [1.692, 2.758, 17.836], [0.074, 6.336, 19.448], [1.167, 9.821, 23.302], [2.551, 9.847, 15.721], [0.32, 4.669, 17.468], [8.115, 2.866, 19.654], [4.082, 6.974, 14.452], [6.41, 6.322, 23.305], [2.488, 8.286, 17.754], [2.84, 6.341, 19.614], [1.482, 8.07, 21.485], [9.225, 9.826, 23.252], [9.222, 6.33, 23.26], [0.486, 1.161, 16.988], [0.02, 9.76, 18.782], [5.262, 1.073, 22.874], [4.012, 4.58, 21.292], [7.854, 6.326, 21.783], [5.666, 1.363, 17.366], [4.034, 8.145, 19.217], [4.012, 1.073, 21.287], [6.738, 4.575, 21.489], [6.674, 6.217, 18.134], [6.737, 1.074, 21.489], [2.99, 9.855, 19.752], [3.968, 6.333, 23.25], [8.084, 6.298, 19.685], [2.702, 4.517, 13.765], [5.266, 4.574, 22.877], [4.293, 0.964, 19.211], [6.736, 8.074, 21.492], [1.543, 6.326, 18.04], [1.485, 1.073, 21.485], [9.264, 1.074, 21.299], [9.224, 2.824, 23.254], [6.411, 9.824, 23.305], [1.483, 4.577, 21.479], [2.6, 9.822, 21.769], [3.969, 9.825, 23.242], [9.498, 1.008, 19.163], [0.832, 9.556, 16.872], [0.02, 1.072, 22.88], [9.263, 4.577, 21.3], [5.262, 8.074, 22.878], [0.294, 8.992, 14.877], [0.02, 4.573, 22.881], [7.723, 7.873, 17.758], [0.017, 8.071, 22.883], [-0.019, 7.636, 17.299], [1.166, 6.319, 23.303], [8.157, 9.876, 19.587], [1.167, 2.826, 23.296], [4.838, 7.162, 17.318], [2.854, 4.554, 17.73], [4.235, 4.499, 19.252], [2.603, 6.324, 21.772], [7.852, 9.824, 21.781], [3.969, 2.825, 23.241], [9.506, 4.564, 19.18], [6.411, 2.824, 23.301], [8.298, 1.436, 17.6], [2.813, 2.866, 19.634], [7.854, 2.824, 21.78], [9.295, 8.023, 19.089], [2.601, 2.826, 21.767], [5.376, 6.254, 19.598], [5.404, 2.801, 19.429], [9.265, 8.071, 21.299], [0.141, 2.736, 19.171], [3.726, 8.187, 15.979], [6.868, 2.926, 17.968], [4.012, 8.073, 21.289], [5.307, 9.406, 15.824], [6.97, 9.961, 17.401], [1.92, 10.156, 13.468], [6.474, 0.94, 12.526], [8.075, 9.406, 13.707], [3.918, 4.986, 15.721], [2.762, 6.454, 12.677], [9.284, 1.883, 15.524], [7.49, 3.151, 15.608], [-0.057, 5.976, 15.387], [9.062, 5.399, 11.94], [8.054, 4.675, 17.775], [6.457, 7.52, 14.17], [5.34, 2.652, 14.232], [5.5, 4.511, 17.536], [8.701, 7.336, 14.981], [0.266, 3.624, 14.678], [4.158, 0.972, 15.78], [5.309, 9.677, 18.9]]}, "run_times": ["melt and quench of 2 cells with the learned potential PET-MAD, 64 runs (163 atoms): 2,271 to 5,568 s each on 4 vCPUs (AMD EPYC, Intel Xeon).", "r²SCAN relaxation in VASP, 127 runs (163 atoms): 936 to 10,244 s each on 16 vCPUs (AMD EPYC, Intel Xeon).", "HSE06 single point in VASP, 4 runs (163 atoms): 1,462 to 2,427 s each on 16 vCPUs (AMD EPYC, Intel Xeon)."]}